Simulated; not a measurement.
{"material": "amorphous Al₀.₆Ti₀.₄O₁.₇ on Si", "family": "amorphous insulators on silicon, germanium and other cubic channels", "design": {"channel": "Si", "host": "Al", "guest": "Ti", "share": 0.4, "nitrogen": 0}, "what": "one periodic stack of amorphous Al₀.₆Ti₀.₄O₁.₇ and Si(001), with two interfaces", "formula": "Al28Ti19O96Si88", "method": "A stack is periodic, with two abrupt interfaces on Si(001), and has no native oxide, interlayer, hydrogen or fixed charge. The insulator has just enough extra anions to take the electrons of the faces' cut bonds. The insulator was melted and quenched between the faces by the learned potential PET-MAD, with every mass set to 25 u, under restraints that keep the channel whole, its back bonds free of anions, the anions apart and the film unpolarised. Then r²SCAN relaxed it for up to about eight steps at one k-point, with the channel's inner planes held, and lined up the two sides by the potentials at their atoms. The insulator's edges are medians over 6 cells of the glass alone, which PET-MAD quenched and r²SCAN relaxed. They are from PBE0 with 1/ε∞ of exact exchange, in one snapshot of PET-MAD's zero-point and 300 K vibrations. The channel's edges are HSE06's at r²SCAN's lattice, with the valence edge raised as spin–orbit coupling raises r²SCAN's. The code is our DFT code, but for the channel's lattice and spin–orbit shift and the glass's ε∞, which are VASP's.", "check_against_measurements": {"summary": "This method failed its check, against internal photoemission from one group on 12 channels and photoemission from seven groups on silicon. Between channels, a change in the insulator's conduction edge over the channel's valence edge was 0.68 eV off (root mean square), where 0.5 was allowed and predicting no change gives 0.70. A change of insulator was 0.69 eV off for electrons, against 0.64, and 0.87 for holes, against 0.92. Without silica, both were about twice as far off as predicting no change. Against internal photoemission, the conduction edges of insulators other than silica lay 0.5 eV too low on silicon, on average, and 0.5 eV too high on germanium. Barriers for holes were 0.7 eV too high on average, and Al₂O₃'s and HfO₂'s on silicon 0.9 to 2.3 eV too high. Nine of the alloy channels weren't compared, SiGe among them. The channel's gap, which the barrier for electrons subtracts, is unchecked, as are the density, the permittivity and the bonds.", "properties": {}}, "caveats": ["The potential feels no long-range field, and it sets where the ions near the interface end up, and so the interface's dipole. Melting eight pairs again in r²SCAN moved their mean barriers by up to 0.7 eV, and the standard errors leave that out.", "A stack has a gap if r²SCAN gives it over 0.3 eV at its one k-point. The others are averaged in, and the mean is unsound if they are the majority.", "By our own rule, a cell is partly crystallised if its cations' strongest Bragg peak is over half a perfect crystal's. Glassy ones have 0.15 to 0.4 of it, and some lie between.", "The hybrid's gaps of these glasses can miss those of real films by about 2 eV either way. Silica's is 9.9 eV against a measured 8.9 (Afanas'ev and Stesmans, 2000)."], "why_null": "On silicon, melts by this potential put the conduction edges of Al₂O₃, AlN and ZrO₂ 0.9 to 1.7 eV below those from internal photoemission, so such melts' barriers are left null where the cations are mostly Al or mostly Zr.", "against_photoemission": "This very pair wasn't compared. In the check's Al₂O₃ on Si, the insulator's conduction edge over the channel's valence edge is 1.37 eV below the median of 4 series of measurements (whose values span 0.6 eV), and the barrier for holes is 1.87 eV above the median of 6 series of measurements (whose values span 1.0 eV). This design may miss by another amount.", "this_stack": {"electron_barrier_ev": null, "hole_barrier_ev": null, "r2scan_gap_at_one_k_point_ev": 0.065}, "mean_of_all_stacks": {"electron_barrier_ev": null, "hole_barrier_ev": null, "percent_with_a_gap": 0.0}, "partly_crystallised": false, "strongest_bragg_peak_of_the_cations": 0.173, "mean_atom_of_the_channel_faces": {"bonds_to_insulator_anions": 2.0, "bonds_to_insulator_cations": 0.0, "bonds_along_the_face": 0.0, "share_with_under_four_bonds": 0.0}, "largest_force_left_ev_angstrom": 0.06, "quench_ps": 14.4, "structure_from_learned_potential": {"lattice_angstrom": [[10.88, 0.0, 0.0], [0.0, 10.88, 0.0], [0.0, 0.0, 31.018]], "sites_fractional": [["Si", 0.9777, 0.9883, 0.4336], ["Si", 0.2775, 0.2657, 0.4377], ["Si", 0.9742, 0.478, 0.4379], ["Si", 0.2607, 0.7544, 0.4403], ["Si", 0.4641, 0.9729, 0.4418], ["Si", 0.7707, 0.2669, 0.4374], ["Si", 0.4776, 0.4789, 0.4377], ["Si", 0.7861, 0.7667, 0.4446], ["Si", 0.1252, 0.3718, 0.3966], ["Si", 0.3774, 0.1207, 0.394], ["Si", 0.1238, 0.8703, 0.3955], ["Si", 0.3728, 0.6227, 0.3944], ["Si", 0.6248, 0.3742, 0.3953], ["Si", 0.8694, 0.126, 0.3911], ["Si", 0.6236, 0.8682, 0.4025], ["Si", 0.8732, 0.6234, 0.3947], ["Si", 0.0016, 0.2498, 0.3506], ["Si", 0.2476, 0.9977, 0.3512], ["Si", 0.9998, 0.7476, 0.3509], ["Si", 0.2462, 0.4986, 0.3513], ["Si", 0.5022, 0.2479, 0.351], ["Si", 0.7411, 0.9949, 0.3524], ["Si", 0.5022, 0.7497, 0.3529], ["Si", 0.7466, 0.5008, 0.351], ["Si", 0.125, 0.125, 0.3069], ["Si", 0.375, 0.375, 0.3069], ["Si", 0.125, 0.625, 0.3069], ["Si", 0.375, 0.875, 0.3069], ["Si", 0.625, 0.125, 0.3069], ["Si", 0.875, 0.375, 0.3069], ["Si", 0.625, 0.625, 0.3069], ["Si", 0.875, 0.875, 0.3069], ["Si", 0.0, 0.0, 0.2631], ["Si", 0.25, 0.25, 0.2631], ["Si", 0.0, 0.5, 0.2631], ["Si", 0.25, 0.75, 0.2631], ["Si", 0.5, 0.0, 0.2631], ["Si", 0.75, 0.25, 0.2631], ["Si", 0.5, 0.5, 0.2631], ["Si", 0.75, 0.75, 0.2631], ["Si", 0.125, 0.375, 0.2192], ["Si", 0.375, 0.125, 0.2192], ["Si", 0.125, 0.875, 0.2192], ["Si", 0.375, 0.625, 0.2192], ["Si", 0.625, 0.375, 0.2192], ["Si", 0.875, 0.125, 0.2192], ["Si", 0.625, 0.875, 0.2192], ["Si", 0.875, 0.625, 0.2192], ["Si", 0.0, 0.25, 0.1754], ["Si", 0.25, 0.0, 0.1754], ["Si", 0.0, 0.75, 0.1754], ["Si", 0.25, 0.5, 0.1754], ["Si", 0.5, 0.25, 0.1754], ["Si", 0.75, 0.0, 0.1754], ["Si", 0.5, 0.75, 0.1754], ["Si", 0.75, 0.5, 0.1754], ["Si", 0.125, 0.125, 0.1315], ["Si", 0.375, 0.375, 0.1315], ["Si", 0.125, 0.625, 0.1315], ["Si", 0.375, 0.875, 0.1315], ["Si", 0.625, 0.125, 0.1315], ["Si", 0.875, 0.375, 0.1315], ["Si", 0.625, 0.625, 0.1315], ["Si", 0.875, 0.875, 0.1315], ["Si", 0.9977, 0.0071, 0.0867], ["Si", 0.2471, 0.25, 0.0861], ["Si", 0.0016, 0.5025, 0.0869], ["Si", 0.2469, 0.7513, 0.0856], ["Si", 0.4982, 0.0051, 0.0878], ["Si", 0.7436, 0.2552, 0.0866], ["Si", 0.4974, 0.5046, 0.0866], ["Si", 0.7501, 0.7495, 0.0881], ["Si", 0.1212, 0.3759, 0.0414], ["Si", 0.3783, 0.1307, 0.0418], ["Si", 0.1268, 0.8872, 0.0423], ["Si", 0.3696, 0.6223, 0.0402], ["Si", 0.6256, 0.3881, 0.0413], ["Si", 0.868, 0.1316, 0.0426], ["Si", 0.6273, 0.8799, 0.0463], ["Si", 0.8799, 0.6324, 0.0433], ["Si", 0.9658, 0.2798, 0.9989], ["Si", 0.2769, 0.9847, 0.9971], ["Si", 0.9781, 0.7855, 0.0008], ["Si", 0.2637, 0.4748, 0.9948], ["Si", 0.4826, 0.2792, 0.9987], ["Si", 0.764, 0.9848, 0.9996], ["Si", 0.4843, 0.7746, 0.0044], ["Si", 0.7718, 0.4992, 0.9973], ["O", 0.3246, 0.3213, 0.5873], ["Al", 0.2891, 0.7927, 0.6903], ["Ti", 0.2991, 0.5202, 0.7018], ["Al", 0.1506, 0.2531, 0.6796], ["O", 0.047, 0.0023, 0.784], ["O", 0.0585, 0.4058, 0.877], ["O", 0.271, 0.7937, 0.8004], ["O", 0.542, 0.7059, 0.786], ["Al", 0.5717, 0.733, 0.7304], ["Al", 0.5818, 0.0794, 0.5934], ["O", 0.0132, 0.545, 0.4814], ["O", 0.5566, 0.2175, 0.5583], ["O", 0.5985, 0.345, 0.7185], ["O", 0.6482, 0.6073, 0.7057], ["O", 0.1515, 0.6481, 0.8763], ["Al", 0.3791, 0.691, 0.61], ["O", 0.7668, 0.8016, 0.7966], ["O", 0.489, 0.7832, 0.5257], ["O", 0.2083, 0.5097, 0.9483], ["O", 0.6531, 0.9931, 0.64], ["O", 0.787, 0.3341, 0.5611], ["O", 0.5407, 0.232, 0.9546], ["O", 0.0291, 0.7438, 0.5431], ["O", 0.9032, 0.2521, 0.7801], ["Ti", 0.1693, 0.349, 0.5763], ["O", 0.5916, 0.4075, 0.615], ["Al", 0.1823, 0.4935, 0.894], ["O", 0.195, 0.4, 0.6948], ["O", 0.5492, 0.7515, 0.9557], ["Al", 0.3084, 0.9773, 0.8992], ["O", 0.0314, 0.773, 0.786], ["O", 0.3617, 0.6144, 0.838], ["Al", 0.5997, 0.1137, 0.9249], ["O", 0.2834, 0.6627, 0.6566], ["Ti", 0.3406, 0.053, 0.6275], ["O", 0.8219, 0.4394, 0.7287], ["Al", 0.9965, 0.3632, 0.8218], ["O", 0.375, 0.8222, 0.8896], ["O", 0.0952, 0.2102, 0.5494], ["O", 0.8694, 0.8825, 0.9878], ["O", 0.2797, 0.1548, 0.681], ["O", 0.9679, 0.6399, 0.7137], ["O", 0.6683, 0.2594, 0.7894], ["O", 0.5274, 0.5388, 0.4825], ["O", 0.9953, 0.9924, 0.5645], ["O", 0.4834, 0.0047, 0.9141], ["Al", 0.6193, 0.6318, 0.9225], ["Ti", 0.3867, 0.9166, 0.5285], ["O", 0.8179, 0.7277, 0.6633], ["O", 0.0255, 0.0615, 0.4745], ["O", 0.5105, 0.5301, 0.9082], ["Ti", 0.7699, 0.1783, 0.834], ["O", 0.0336, 0.1726, 0.7108], ["O", 0.2941, 0.001, 0.762], ["O", 0.4433, 0.9929, 0.5805], ["O", 0.0052, 0.5001, 0.7955], ["Al", 0.8462, 0.9899, 0.5876], ["O", 0.7742, 0.483, 0.6508], ["Al", 0.6373, 0.0265, 0.6989], ["O", 0.5329, 0.7454, 0.6284], ["O", 0.5092, 0.0721, 0.7304], ["O", 0.7342, 0.5706, 0.9536], ["O", 0.919, 0.8217, 0.8673], ["Al", 0.0208, 0.2605, 0.9005], ["Ti", 0.121, 0.8603, 0.5748], ["O", 0.8737, 0.3711, 0.4495], ["Ti", 0.5293, 0.6249, 0.5332], ["Al", 0.1111, 0.6152, 0.5174], ["Al", 0.4797, 0.3028, 0.5979], ["Al", 0.1416, 0.1023, 0.5083], ["Al", 0.3582, 0.0509, 0.7134], ["O", 0.8792, 0.8829, 0.4482], ["O", 0.7646, 0.1368, 0.7067], ["O", 0.4057, 0.2282, 0.7958], ["Al", 0.8195, 0.5808, 0.6954], ["O", 0.2822, 0.8, 0.5816], ["O", 0.6801, 0.6078, 0.5621], ["O", 0.7802, 0.7176, 0.4945], ["O", 0.2436, 0.0227, 0.9484], ["O", 0.0348, 0.7465, 0.954], ["O", 0.7277, 0.0728, 0.5634], ["Al", 0.2707, 0.749, 0.8559], ["O", 0.4087, 0.7367, 0.7236], ["O", 0.3583, 0.9342, 0.6712], ["O", 0.4792, 0.1655, 0.6318], ["O", 0.8237, 0.03, 0.8198], ["O", 0.2188, 0.9661, 0.5275], ["O", 0.3714, 0.3737, 0.9866], ["Al", 0.9096, 0.0867, 0.6856], ["Al", 0.5194, 0.85, 0.9106], ["Al", 0.0485, 0.6201, 0.7641], ["O", 0.9124, 0.0922, 0.6291], ["O", 0.8947, 0.5667, 0.5756], ["O", 0.3766, 0.3735, 0.4499], ["Al", 0.0496, 0.1269, 0.5975], ["O", 0.716, 0.2086, 0.4807], ["O", 0.6638, 0.1622, 0.876], ["Ti", 0.6759, 0.8124, 0.6431], ["O", 0.3319, 0.0703, 0.8493], ["O", 0.2113, 0.6126, 0.7471], ["O", 0.168, 0.8853, 0.8782], ["O", 0.8692, 0.3896, 0.9853], ["Ti", 0.839, 0.7027, 0.5509], ["O", 0.4786, 0.0177, 0.4923], ["O", 0.5377, 0.4364, 0.8225], ["O", 0.1286, 0.2586, 0.802], ["O", 0.9051, 0.2589, 0.8599], ["O", 0.4188, 0.5791, 0.5717], ["O", 0.6394, 0.8617, 0.7049], ["O", 0.787, 0.8359, 0.5886], ["O", 0.2207, 0.6902, 0.4849], ["O", 0.9157, 0.9333, 0.6999], ["Ti", 0.3644, 0.6523, 0.7795], ["Ti", 0.7574, 0.4693, 0.591], ["Ti", 0.2538, 0.236, 0.8439], ["O", 0.4028, 0.487, 0.7541], ["Ti", 0.9853, 0.7962, 0.6815], ["O", 0.0071, 0.2241, 0.9532], ["Al", 0.0335, 0.1563, 0.7701], ["O", 0.2412, 0.1989, 0.4815], ["O", 0.0542, 0.82, 0.6289], ["O", 0.7043, 0.0275, 0.9548], ["Al", 0.1549, 0.8832, 0.7705], ["Ti", 0.5094, 0.3525, 0.7764], ["O", 0.3777, 0.8725, 0.9908], ["O", 0.5397, 0.9429, 0.8157], ["O", 0.155, 0.1827, 0.8833], ["O", 0.3577, 0.8664, 0.4544], ["Al", 0.7049, 0.2166, 0.5356], ["Al", 0.4396, 0.4876, 0.8629], ["O", 0.1526, 0.4967, 0.5538], ["Ti", 0.5977, 0.4597, 0.6747], ["Ti", 0.9041, 0.8787, 0.8119], ["Al", 0.6239, 0.801, 0.8228], ["O", 0.3026, 0.3943, 0.8681], ["O", 0.0916, 0.2708, 0.6269], ["O", 0.4358, 0.4823, 0.6695], ["O", 0.6239, 0.7594, 0.8791], ["Ti", 0.4267, 0.0495, 0.7995], ["O", 0.1864, 0.0407, 0.6098], ["Ti", 0.0524, 0.7797, 0.8974], ["Ti", 0.768, 0.2938, 0.7414], ["O", 0.1498, 0.8399, 0.7133]]}, "structure_after_r2scan": {"lattice_angstrom": [[10.88, 0.0, 0.0], [0.0, 10.88, 0.0], [0.0, 0.0, 31.018]], "sites_fractional": [["Si", 0.9788, 0.9863, 0.4341], ["Si", 0.2797, 0.2649, 0.438], ["Si", 0.9744, 0.476, 0.4383], ["Si", 0.2625, 0.7541, 0.4409], ["Si", 0.4677, 0.9727, 0.4407], ["Si", 0.7721, 0.2658, 0.4374], ["Si", 0.4785, 0.4773, 0.4374], ["Si", 0.788, 0.7666, 0.4445], ["Si", 0.1259, 0.3706, 0.3975], ["Si", 0.378, 0.1207, 0.394], ["Si", 0.1247, 0.869, 0.3962], ["Si", 0.3737, 0.6224, 0.3949], ["Si", 0.626, 0.3734, 0.3956], ["Si", 0.871, 0.1246, 0.3916], ["Si", 0.6258, 0.8669, 0.4024], ["Si", 0.8745, 0.6227, 0.3952], ["Si", 0.002, 0.2497, 0.3508], ["Si", 0.2476, 0.997, 0.3514], ["Si", 0.0001, 0.7475, 0.3511], ["Si", 0.2461, 0.4979, 0.3516], ["Si", 0.5028, 0.2482, 0.3509], ["Si", 0.7425, 0.9951, 0.3522], ["Si", 0.5021, 0.7493, 0.3528], ["Si", 0.7471, 0.5009, 0.3511], ["Si", 0.125, 0.125, 0.3069], ["Si", 0.375, 0.375, 0.3069], ["Si", 0.125, 0.625, 0.3069], ["Si", 0.375, 0.875, 0.3069], ["Si", 0.625, 0.125, 0.3069], ["Si", 0.875, 0.375, 0.3069], ["Si", 0.625, 0.625, 0.3069], ["Si", 0.875, 0.875, 0.3069], ["Si", 0.0, 0.0, 0.2631], ["Si", 0.25, 0.25, 0.2631], ["Si", 0.0, 0.5, 0.2631], ["Si", 0.25, 0.75, 0.2631], ["Si", 0.5, 0.0, 0.2631], ["Si", 0.75, 0.25, 0.2631], ["Si", 0.5, 0.5, 0.2631], ["Si", 0.75, 0.75, 0.2631], ["Si", 0.125, 0.375, 0.2192], ["Si", 0.375, 0.125, 0.2192], ["Si", 0.125, 0.875, 0.2192], ["Si", 0.375, 0.625, 0.2192], ["Si", 0.625, 0.375, 0.2192], ["Si", 0.875, 0.125, 0.2192], ["Si", 0.625, 0.875, 0.2192], ["Si", 0.875, 0.625, 0.2192], ["Si", 0.0, 0.25, 0.1754], ["Si", 0.25, 0.0, 0.1754], ["Si", 0.0, 0.75, 0.1754], ["Si", 0.25, 0.5, 0.1754], ["Si", 0.5, 0.25, 0.1754], ["Si", 0.75, 0.0, 0.1754], ["Si", 0.5, 0.75, 0.1754], ["Si", 0.75, 0.5, 0.1754], ["Si", 0.125, 0.125, 0.1315], ["Si", 0.375, 0.375, 0.1315], ["Si", 0.125, 0.625, 0.1315], ["Si", 0.375, 0.875, 0.1315], ["Si", 0.625, 0.125, 0.1315], ["Si", 0.875, 0.375, 0.1315], ["Si", 0.625, 0.625, 0.1315], ["Si", 0.875, 0.875, 0.1315], ["Si", 0.9993, 0.005, 0.087], ["Si", 0.2488, 0.2483, 0.0865], ["Si", 0.0028, 0.5009, 0.0873], ["Si", 0.2485, 0.7499, 0.0859], ["Si", 0.4993, 0.0033, 0.0881], ["Si", 0.745, 0.2538, 0.087], ["Si", 0.4987, 0.5026, 0.0868], ["Si", 0.7519, 0.7479, 0.0884], ["Si", 0.1226, 0.3733, 0.0421], ["Si", 0.3798, 0.1285, 0.042], ["Si", 0.1293, 0.8855, 0.0424], ["Si", 0.3701, 0.6194, 0.0405], ["Si", 0.6268, 0.3855, 0.0417], ["Si", 0.8691, 0.1287, 0.0433], ["Si", 0.6288, 0.8774, 0.0468], ["Si", 0.8816, 0.6302, 0.0436], ["Si", 0.9677, 0.2765, 0.0004], ["Si", 0.2801, 0.9822, 0.9977], ["Si", 0.9805, 0.7833, 0.002], ["Si", 0.266, 0.4702, 0.9961], ["Si", 0.4851, 0.2758, 0.9994], ["Si", 0.7661, 0.9814, 0.0008], ["Si", 0.4859, 0.7717, 0.0056], ["Si", 0.7739, 0.4956, 0.9988], ["O", 0.3247, 0.3152, 0.5887], ["Al", 0.2933, 0.7842, 0.6905], ["Ti", 0.3016, 0.5111, 0.7028], ["Al", 0.1538, 0.2443, 0.6793], ["O", 0.0502, 0.9933, 0.7842], ["O", 0.0608, 0.3997, 0.8775], ["O", 0.274, 0.7852, 0.8009], ["O", 0.5457, 0.6972, 0.7863], ["Al", 0.5759, 0.7241, 0.7306], ["Al", 0.5833, 0.0721, 0.5932], ["O", 0.0135, 0.5431, 0.4821], ["O", 0.5578, 0.2115, 0.5587], ["O", 0.6017, 0.3349, 0.7189], ["O", 0.6532, 0.5977, 0.7071], ["O", 0.1559, 0.6411, 0.877], ["Al", 0.3814, 0.6834, 0.6102], ["O", 0.7706, 0.7924, 0.797], ["O", 0.4909, 0.7787, 0.5267], ["O", 0.2089, 0.5038, 0.9494], ["O", 0.6541, 0.9856, 0.6404], ["O", 0.7877, 0.3265, 0.5617], ["O", 0.5426, 0.228, 0.955], ["O", 0.0318, 0.738, 0.544], ["O", 0.9065, 0.242, 0.7801], ["Ti", 0.1703, 0.3433, 0.576], ["O", 0.5936, 0.3977, 0.6162], ["Al", 0.1845, 0.4864, 0.8952], ["O", 0.1982, 0.39, 0.6962], ["O", 0.5509, 0.7462, 0.9567], ["Al", 0.3137, 0.9714, 0.8999], ["O", 0.0353, 0.7637, 0.7863], ["O", 0.3664, 0.6075, 0.8386], ["Al", 0.6029, 0.1087, 0.9261], ["O", 0.2876, 0.6533, 0.6573], ["Ti", 0.3426, 0.0425, 0.6266], ["O", 0.8244, 0.43, 0.7289], ["Al", 0.0017, 0.3544, 0.8222], ["O", 0.3788, 0.816, 0.8901], ["O", 0.0992, 0.2028, 0.5497], ["O", 0.8715, 0.8793, 0.9887], ["O", 0.2818, 0.1464, 0.6809], ["O", 0.9707, 0.6306, 0.714], ["O", 0.6727, 0.2519, 0.7901], ["O", 0.5308, 0.5355, 0.4826], ["O", 0.9969, 0.9859, 0.5645], ["O", 0.4878, 0.9991, 0.9142], ["Al", 0.6213, 0.6264, 0.9239], ["Ti", 0.3915, 0.9149, 0.5254], ["O", 0.8212, 0.72, 0.6637], ["O", 0.028, 0.0601, 0.4749], ["O", 0.5131, 0.5248, 0.9088], ["Ti", 0.7738, 0.1704, 0.8346], ["O", 0.0367, 0.164, 0.7108], ["O", 0.2964, 0.9927, 0.7619], ["O", 0.4458, 0.9852, 0.5796], ["O", 0.0094, 0.4905, 0.7954], ["Al", 0.8485, 0.9832, 0.5871], ["O", 0.7775, 0.4765, 0.6508], ["Al", 0.6397, 0.0177, 0.699], ["O", 0.5356, 0.7366, 0.6293], ["O", 0.512, 0.0626, 0.7307], ["O", 0.737, 0.5652, 0.9544], ["O", 0.9229, 0.8165, 0.8674], ["Al", 0.0226, 0.2553, 0.9017], ["Ti", 0.1246, 0.8554, 0.5748], ["O", 0.8739, 0.3698, 0.4511], ["Ti", 0.5312, 0.6203, 0.5331], ["Al", 0.1138, 0.6114, 0.5172], ["Al", 0.4805, 0.2949, 0.5984], ["Al", 0.1466, 0.0988, 0.5077], ["Al", 0.3608, 0.0434, 0.7132], ["O", 0.8813, 0.882, 0.4511], ["O", 0.7675, 0.1266, 0.707], ["O", 0.4089, 0.2201, 0.7955], ["Al", 0.8232, 0.5726, 0.6955], ["O", 0.281, 0.7916, 0.5839], ["O", 0.682, 0.6011, 0.5629], ["O", 0.7785, 0.714, 0.4947], ["O", 0.2475, 0.0183, 0.9486], ["O", 0.0372, 0.745, 0.9544], ["O", 0.7292, 0.0667, 0.5637], ["Al", 0.2745, 0.7424, 0.8567], ["O", 0.4125, 0.7269, 0.7241], ["O", 0.3613, 0.9254, 0.6717], ["O", 0.4803, 0.1567, 0.6318], ["O", 0.8267, 0.022, 0.82], ["O", 0.2225, 0.9629, 0.5282], ["O", 0.3735, 0.3696, 0.9867], ["Al", 0.9126, 0.0778, 0.6856], ["Al", 0.5233, 0.844, 0.9112], ["Al", 0.0521, 0.6114, 0.7641], ["O", 0.9149, 0.0837, 0.6293], ["O", 0.8967, 0.5599, 0.5761], ["O", 0.3769, 0.374, 0.4512], ["Al", 0.0521, 0.1195, 0.5973], ["O", 0.717, 0.205, 0.4805], ["O", 0.6685, 0.1554, 0.8767], ["Ti", 0.6797, 0.8047, 0.643], ["O", 0.3348, 0.0648, 0.8498], ["O", 0.215, 0.6034, 0.7478], ["O", 0.1718, 0.8786, 0.8786], ["O", 0.8707, 0.3856, 0.9866], ["Ti", 0.8397, 0.6957, 0.5504], ["O", 0.4854, 0.0168, 0.4917], ["O", 0.5408, 0.4258, 0.8238], ["O", 0.132, 0.2487, 0.8027], ["O", 0.9099, 0.25, 0.8601], ["O", 0.4227, 0.5719, 0.5722], ["O", 0.6431, 0.8532, 0.7053], ["O", 0.7896, 0.8295, 0.5888], ["O", 0.2242, 0.69, 0.4861], ["O", 0.9197, 0.925, 0.7007], ["Ti", 0.3688, 0.6437, 0.78], ["Ti", 0.7606, 0.4632, 0.5908], ["Ti", 0.2569, 0.2268, 0.8452], ["O", 0.405, 0.4782, 0.7554], ["Ti", 0.9885, 0.7882, 0.6814], ["O", 0.0094, 0.2207, 0.9545], ["Al", 0.0376, 0.1477, 0.7702], ["O", 0.2464, 0.1973, 0.4823], ["O", 0.0551, 0.8139, 0.6293], ["O", 0.7081, 0.0239, 0.9557], ["Al", 0.1586, 0.8749, 0.7704], ["Ti", 0.513, 0.3433, 0.7772], ["O", 0.3814, 0.8706, 0.9911], ["O", 0.5436, 0.9339, 0.8164], ["O", 0.1569, 0.1766, 0.8844], ["O", 0.3597, 0.8674, 0.4559], ["Al", 0.7053, 0.2098, 0.5352], ["Al", 0.4425, 0.4796, 0.8638], ["O", 0.1547, 0.4922, 0.5542], ["Ti", 0.6021, 0.4506, 0.6752], ["Ti", 0.9081, 0.8701, 0.8118], ["Al", 0.6278, 0.7919, 0.8234], ["O", 0.3051, 0.3875, 0.8688], ["O", 0.0935, 0.2634, 0.627], ["O", 0.4398, 0.474, 0.6714], ["O", 0.6272, 0.752, 0.8798], ["Ti", 0.4311, 0.0403, 0.7991], ["O", 0.186, 0.0306, 0.6107], ["Ti", 0.0562, 0.7734, 0.8979], ["Ti", 0.7715, 0.2843, 0.7417], ["O", 0.1537, 0.8287, 0.7137]]}, "definitions": "The barrier for holes is the channel's valence edge less the insulator's, and that for electrons is the insulator's conduction edge less the channel's. By our own rule, the glass's valence edge passes over one filled level for every 20 anions, which in oxides usually puts it 0.2 to 0.7 eV under the highest, and with nitrogen can put it further. Its conduction edge passes over up to as many empty levels that are spread over fewer than ten atoms.", "run_times": ["r²SCAN and HSE06 on the channel's crystal in our DFT code (8 atoms): 26 s on 16 vCPUs (Intel Xeon).", "melt, quench and vibrations of the glass with PET-MAD, 6 runs (116 atoms): 2,642 to 3,675 s each on 4 vCPUs (AMD EPYC).", "r²SCAN relaxation of the glass in our DFT code, 6 runs (116 atoms): 158 to 396 s each on 16 vCPUs (AMD EPYC, Intel Xeon).", "levels of the glass in our DFT code, once with HSE06 and twice with dielectric-dependent PBE0, 6 runs (116 atoms): 231 to 496 s each on 16 vCPUs (AMD EPYC, Intel Xeon).", "melt and quench of the insulator on the channel with PET-MAD, 10 runs (231 atoms): 546 to 1,390 s each on 16 vCPUs (AMD EPYC, Intel Xeon).", "r²SCAN relaxation of the stack in our DFT code, 10 runs (231 atoms): 134 to 501 s each on 16 vCPUs (AMD EPYC, Intel Xeon)."]}